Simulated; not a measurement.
{"formula": "LaHg2", "space_group": "P6/mmm", "property": "magnetic ordering temperature, exchange couplings and magnons", "method": {"name": "r²SCAN linear response, with a classical Monte Carlo", "program": "The DFT code and UppASD 6.0.2"}, "notes": ["The spins are turned slightly, with all the electrons free to relax, and the energy is mapped on E = −Σ J e·e over pairs of unit vectors, so a positive J favours parallel spins.", "The Curie–Weiss temperature is much rougher than an ordering temperature, and can have the wrong sign where couplings compete.", "A coupling's neighbours are the number of such pairs that an atom of its first site has, on average.", "The values leave out spin–orbit coupling.", "The remaining notes are on the crystal's structure and ground state.", "A measured crystal that otherwise matches it is reported with a distortion to a lower symmetry, which the calculated one lacks."], "caution": "Some of these results are doubtful; see the notes after them.", "structure": {"cell": {"a": 5.016, "c": 3.654}, "sites": [["La", "1a", 0, 0, 0], ["Hg", "2d", "1/3", "2/3", 0.5]], "relaxed_in": "r²SCAN", "starting_structure": "a calculated one from the Materials Project"}, "values": {"curie_temperature_K": 58, "mean_field_temperature_K": 89, "curie_weiss_temperature_K": 89, "model_keeps_the_order": true, "magnon_bandwidth_meV": 333, "mean_spins_with_what_they_induce_μB": {"La": 0.23}, "chief_couplings": [{"pair": "La–La", "distance_Å": 3.65, "neighbours": 2, "J_meV": 7.21}, {"pair": "La–La", "distance_Å": 5.02, "neighbours": 6, "J_meV": 0.3}, {"pair": "La–La", "distance_Å": 6.21, "neighbours": 12, "J_meV": 0.38}, {"pair": "La–La", "distance_Å": 7.31, "neighbours": 2, "J_meV": 0.88}, {"pair": "La–La", "distance_Å": 8.86, "neighbours": 12, "J_meV": 0.1}, {"pair": "La–La", "distance_Å": 9.43, "neighbours": 12, "J_meV": 0.13}, {"pair": "La–La", "distance_Å": 10.96, "neighbours": 2, "J_meV": -0.49}]}, "ground_state": {"method": "r²SCAN", "program": "dft", "energy_above_hull_meV_per_atom": 0, "magnetic_order": "ferromagnetic"}, "notes_on_the_results": {"notes": ["No d or f shell in it has a moment of over 0.25 μB, so the model takes the atoms with the largest moments for its spins. Such moments needn't act as rigid spins, so its temperatures may be far off.", "In this calculation it is a metal.", "All of one atom's couplings add up to: La +23.1 meV. The model fades them out between 12 and 24 Å, and each sum is of the faded ones, though the chief couplings are given whole.", "This order isn't quite stable in the model, but cooling it in UppASD finds nothing that is lower by a thousandth of its energy. But the DFT code, with all the couplings that its k-mesh gives and none faded out, warned that the order is unstable. So it is doubtful that the order holds, though the model keeps it.", "In one direction its order has next to no stiffness, since its layers or chains are hardly coupled or since couplings cancel, and a lone layer or chain of such spins never quite orders. So the Monte Carlo's figure is only an estimate: the temperature at which the order spreads across the finite sample that was simulated, or across one of its layers. Whether and where the real crystal orders would depend on its anisotropy and on quantum fluctuations, which are left out.", "The magnons are from linear spin-wave theory without anisotropy, and the long waves depend too much on distant couplings to be settled. The higher magnons would be broadened by the electrons' spin flips. The model holds these small moments at a fixed size, so its magnons may be far off.", "The response is on a k-mesh of 1,400 points, with a smearing of 0.1 eV.", "Moments this small change their size as they turn, which the model leaves out, so the temperatures may be wrong by a factor of two or more.", "A metal's distant couplings converge slowly. In our test on 142 metals of up to 16 atoms, by the force theorem, a k-mesh 1.5 times as fine, with the couplings faded out by 36 Å, changed the mean-field temperature by a median 1%. It changed those stiffnesses and magnon speeds that we would give as values by a median 3%, and one in ten by over 14%, and it reversed the order's stability against small turns in 9 of the metals.", "The remaining notes are on the crystal's structure and ground state.", "DFT often gives a metal weak moments that the real one lacks, so this one's may not be real."]}, "run_times": {"this_property": ["r²SCAN single point (3 atoms, 216 k-points, spin-polarised, light settings): 6 s on 4 vCPUs (AMD EPYC).", "r²SCAN single point with exchange couplings (3 atoms, 1,400 k-points, spin-polarised): 6.1 min on 4 vCPUs (Intel Xeon).", "UppASD, classical Heisenberg Monte Carlo temperature scan with the model's ground state and spin waves (1 spin and 366 couplings per cell, supercells of some thousands of spins): 7.2 min on 2 vCPUs (AMD EPYC).", "Together these used 39 vCPU-minutes."]}}